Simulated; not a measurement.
{"formula": "Ti3Rh4Ga", "space_group": "Pmma", "property": "Bader charges", "method": {"name": "r²SCAN, with Bader's analysis of the density", "program": "our DFT code", "known_error": "In our tests on over 100 crystals, our DFT code's and VASP's mean charges of an element differed by 0.01 e in the median, and by about 0.3 e at most, in perchlorates, where our DFT code's match a calculation with all the electrons."}, "notes": ["Sites are numbered by element in the order of the structure's list, and are given only where an element's atoms differ by 0.05 e or more.", "A Bader charge is not an oxidation state: in a salt it's usually smaller, and in an alloy it also counts how the atoms share the space.", "Our own script averages the atoms' charges, and gives any maximum of the density on a bond between two like atoms of a non-metal or metalloid to those atoms.", "Electrons between the atoms, as in an electride, count as an atom's unless the density has a maximum there."], "structure": {"cell": {"a": 8.852, "b": 5.848, "c": 4.462}, "sites": [["Ti", "2a", 0, 0, 0], ["Ti", "2e", 0.25, 0, 0.4636], ["Ti", "2f", 0.25, 0.5, 0.4459], ["Rh", "4h", 0, 0.247, 0.5], ["Rh", "4k", 0.25, 0.25, 0.9466], ["Ga", "2b", 0, 0.5, 0]], "relaxed_in": "r²SCAN", "starting_structure": "a calculated one from the Alexandria database"}, "values": {"mean_charges_e": {"Ti": 1.48, "Rh": -1.19, "Ga": 0.31}, "charges_of_unlike_sites_e": {"Ti1": 1.51, "Ti2": 1.47, "Ti3": 1.45}, "mean_basin_volumes_Å3": {"Ti": 9.3, "Rh": 18.7, "Ga": 12.6}}, "ground_state": {"method": "r²SCAN", "program": "our DFT code", "energy_above_hull_meV_per_atom": 47, "magnetic_order": "none"}, "run_times": {"this_property": ["Our DFT code, r²SCAN single point with Bader charges (16 atoms, 378 k-points): 19 s on 16 vCPUs (AMD EPYC)."]}}